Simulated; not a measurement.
{"formula": "K3Zn2F7", "space_group": "I4/mmm", "property": "doping limits", "method": {"name": "r²SCAN supercells of the charged native defects, at one k-point, corrected for their size, and set against HSE06's band edges", "program": "VASP 6.6.1, with our DFT code for the band edges and the permittivity, and pydefect 0.10.1 for the correction", "known_error": "Where two crystals' limits differed by 0.75 eV or more, the one with the lower value had reached the higher measured carrier density in 26 of 26 p-type pairs, mostly against three oxides, and 36 of 47 n-type ones, and in wide gaps the limits can be too hopeful by 0.7 eV or more."}, "notes": ["The limits are from vacancies of K, Zn and F; interstitial K, Zn and F; the antisites F on K, F on Zn, K on F, Zn on F, Zn on K and K on Zn. Net charges are in brackets, with any spin. With its electrons paired, each is taken at its usual charges, or, if it has none, at growing charges of both signs, up to one that is too great for it, and beyond 4 only as far as its ions' full charges lead. Unpaired electrons are tried where one of those states has a level for them. A listed state needn't be the defect's stable one anywhere in the gap, and at a high charge may include carriers that the host traps beside it. The supercell has 108 atoms, and its images lie 12.1 Å apart. There, at one mean-value k-point, away from Γ, VASP relaxed 104 defect structures with PBEsol, and then, with r²SCAN, each defect's best at each charge that it held. A relaxation stops, often at its first step in the second functional, once it is predicted to gain under 4 meV more in the first or 8 meV in the second, and that gain is counted. One that runs out of steps may have up to 50 meV left. The size correction (after Kumagai and Oba) uses a static permittivity of 5.9 to 8.2 by axis.", "A limit is the Fermi level at which the first of these native defects costs nothing, and says nothing of whether a dopant dissolves or is shallow. The growth may be as rich in F as the element is at 0 K, and isn't limited by the hot gas.", "The remaining notes are on the crystal's structure and ground state.", "The gap of a halide in r²SCAN is typically 25 to 35% too narrow, by our tests."], "caution": "Some of these results are doubtful; see the notes after them.", "values": {"host_band_gap_eV": 6.63, "p_type_limit_above_valence_band_eV": null, "n_type_limit_below_conduction_band_eV": 1.26, "growth_for_these_limits": "the best for each doping", "are_only_lower_bounds": true}, "structure": {"cell": {"a": 4.05, "c": 21.085}, "sites": [["K", "2a", 0, 0, 0], ["K", "4e", 0, 0, 0.1844], ["Zn", "4e", 0, 0, 0.4035], ["F", "2b", 0, 0, 0.5], ["F", "4e", 0, 0, 0.3083], ["F", "8g", 0, 0.5, 0.0949]], "relaxed_in": "r²SCAN", "starting_structure": "a measured one from the Crystallography Open Database"}, "ground_state": {"method": "r²SCAN", "program": "our DFT code", "energy_above_hull_meV_per_atom": 0, "magnetic_order": "none"}, "notes_on_the_results": {"notes": ["Aligned by the mean electrostatic potential, HSE06's valence-band top lies 1.32 eV below r²SCAN's, and its conduction-band bottom 0.42 eV above r²SCAN's, whose gap is 4.89 eV with the supercell's settings. The chemical potentials are bounded by the crystal's competing phases, calculated in our DFT code with r²SCAN at 0 K. Any lower form of its own formula is ignored.", "p-type limit: not settled, since a calculation gave no energy for interstitial F (+), which might pin first. The structures that did settle put it at −0.58 eV or more, counted from the valence-band top into the gap. Only with the Fermi level at that value would the F vacancy (+) cost nothing. This is with chemical potentials, counted from the elements at 0 K, of −5.66 eV for K, −7.66 eV for Zn and −0.29 eV for F, in equilibrium with solid K₄Zn₃F₁₀ from Alexandria and solid K₂ZnF₅ (structure by analogy). The limit depends on how stable solid K₄Zn₃F₁₀ and solid K₂ZnF₅ really are, for which only a predicted structure was used.", "In that growth, with the Fermi level at the valence-band top, the formation energies, in the order in which the donors would pin it, are 0.58 eV for the F vacancy (+), 2.79 eV for interstitial Zn (2+), 1.53 eV for Zn on K (+), 3.25 eV for K on F (2+), 5.09 eV for Zn on F (3+), 1.86 eV for interstitial K (+), 8.48 eV for Zn on F (2+, spin 1/2), 7.48 eV for interstitial Zn (+, spin 1/2), 9.33 eV for K on F (+, spin 1/2) and 10.66 eV for Zn on F (+). For a lower form of Zn on F (3+) there is only a rough estimate from PBEsol, by which it would pin the Fermi level later. Around the F vacancy (+), its 2 nearest Zn (at first 2.04 Å away) move about 0.15 Å outwards.", "n-type limit: 1.26 eV, counted from the conduction-band bottom into the gap. With the Fermi level there, the K vacancy (−) costs nothing. This is in the growth that favours n-type doping most, with chemical potentials, counted from the elements at 0 K, of −1.79 eV for K, 0.00 eV for Zn and −4.13 eV for F, in equilibrium with elemental Zn and solid K₂ZnF₄ from the Materials Project.", "In that growth, with the Fermi level at the conduction-band bottom, the formation energies, in the order in which the acceptors would pin it, are −1.26 eV for the K vacancy (−), −1.91 eV for the Zn vacancy (2−), −0.53 eV for interstitial F (−), −1.52 eV for F on Zn (3−), −0.80 eV for F on K (2−), −0.18 eV for the F vacancy (−), 0.22 eV for K on Zn (−), 2.21 eV for F on Zn (2−, spin 1/2), 6.74 eV for K on F (4−), 3.89 eV for K on F (2−), 6.11 eV for K on F (3−, spin 1/2), 2.42 eV for Zn on F (−), 3.07 eV for F on K (−, spin 1/2), 4.03 eV for the Zn vacancy (−, spin 1/2), 4.60 eV for K on F (−, spin 1/2) and 7.47 eV for F on Zn (−). Where a defect costs more at a greater charge, by these energies it never takes that charge with the Fermi level in the gap. Around the K vacancy (−), its 9 nearest F (at first 2.61 to 2.87 Å away) move about 0.15 Å outwards.", "HSE06 often falls short in a gap this wide. DD-RSH-CAM, a hybrid whose exact exchange follows the crystal's screening in r²SCAN, puts the band edges 11.2 eV apart, by our DFT code and without spin–orbit coupling. With its edges in place of HSE06's, the same defects would give an n-type limit of 2.47 eV. That can't be trusted across so large a difference, but the limits from HSE06 are probably too hopeful.", "F on K (2+), F on K (+), F on Zn (+), K on F (4+) and K on F (3+) are left out, since each doesn't hold that charge here, and takes electrons from the valence band or from distant atoms. F on K (4−), F on K (3−), Zn on F (3−) and Zn on F (2−) are left out, since each doesn't hold that charge here, and gives electrons to the conduction band or to distant atoms. Whether a defect holds a charge was tested only in PBEsol or r²SCAN, so a state that is left out might be held with the Fermi level between r²SCAN's band edge and HSE06's. One of the runs for F on K (2+) gave no usable energy, so a cheaper form may have been missed. A hole or an electron in a wide orbital that is made of a band's own states is taken to move with that band's edge from r²SCAN to HSE06. The formation energies above include that change, which is 0.42 eV for K on F (+, spin 1/2) and 1.32 eV for the Zn vacancy (−, spin 1/2)."]}, "run_times": {"this_property": ["Our DFT code, r²SCAN single point (12 atoms, 64 k-points): 5 s on 4 vCPUs (Intel Xeon 6975P-C).", "Our DFT code, HSE06 single point with band energies (12 atoms, 49 k-points, bands at 2 k-points): 28 s on 16 vCPUs (AMD EPYC).", "Our DFT code, r²SCAN single point with band energies (12 atoms, 147 k-points, bands at 4 k-points): 5 s on 4 vCPUs (Intel Xeon 6975P-C).", "Our DFT code, r²SCAN DFPT Γ-point phonons, permittivity and Born charges with their ground state (12 atoms, 64 k-points, further k-points of its own for the field's response): 53 s on 4 vCPUs (Intel Xeon 6975P-C).", "pydefect, finite-size charge corrections, 129 runs: 2 to 6 s each on 4 vCPUs (Intel Xeon), summing to 7.5 min.", "Our DFT code, r²SCAN DFPT permittivity and Born charges with their ground state (12 atoms, 64 k-points, further k-points of its own for the field's response): 8 s on 16 vCPUs (AMD EPYC).", "Our DFT code, RPA@r²SCAN dielectric matrix at one q-point with its ground state (12 atoms, 9 k-points, 721 empty bands, 150 eV screening cutoff): 12 s on 16 vCPUs (AMD EPYC).", "Our DFT code, DD-RSH-CAM single point (12 atoms, 49 k-points): 21 s on 16 vCPUs (AMD EPYC).", "Our DFT code, DD-RSH-CAM's screened stand-in single point with band energies (12 atoms, 49 k-points, bands at 2 k-points): 32 s on 16 vCPUs (AMD EPYC).", "Its runs, timed or not, include those on the perfect crystal, and any on an element, but not those behind its hull of competing phases."]}}